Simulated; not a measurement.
{"formula": "NaErS2", "space_group": "R-3m", "property": "point defect", "of": {"defect": "N on S's site"}, "method": {"name": "HSE06 supercell at one k-point, with the atoms held where r²SCAN left them after a search in PBEsol, and corrected for its size", "program": "VASP 6.6.1, with our DFT code for the band gap and the permittivities, and pydefect 0.10.1 for the correction", "known_error": "Only two deep acceptors' levels were checked, which were 0.06 and 0.13 eV deeper than measured; it binds localised holes less deeply than our study in r²SCAN, by up to 2 eV in the widest gaps."}, "notes": ["Charges from +3 to −1 were calculated, in a supercell of 48 atoms whose images lie 10.5 Å apart. There, at one mean-value k-point, away from Γ, VASP relaxed 20 defect structures with PBEsol, and then, with r²SCAN, the best at each charge that the defect held. A relaxation stops, often at its first step in the second functional, once it is predicted to gain under 4 meV more in the first or 8 meV in the second, and that gain is counted. One that runs out of steps may have up to 50 meV left. The size correction (after Kumagai and Oba) uses a static permittivity of 8.4 to 14.3 by axis.", "The remaining notes are on the crystal's structure and ground state.", "Er is calculated as trivalent, with its 4f electrons held in the core, so their moment and levels are left out. Its PAW file is pslibrary's, regenerated with an added f projector that was set by agreement with VASP.", "The gap in r²SCAN is usually too narrow, but the 4f levels that are left out, above all Pr's and Tb's, can really lie inside a wide gap, and make the real one narrower still."], "caution": "Some of these results are doubtful; see the notes after them.", "structure": {"cell": {"a": 3.931, "c": 19.821}, "sites": [["Na", "3a", 0, 0, 0], ["Er", "3b", 0, 0, 0.5], ["S", "6c", 0, 0, 0.2421]], "relaxed_in": "r²SCAN", "starting_structure": "a measured one from the Crystallography Open Database"}, "values": {"host_band_gap_eV": 3.25, "stable_charges": null, "transition_levels": [{"charges": "+2/-1", "above_valence_band_eV": null, "below_conduction_band_eV": null}]}, "ground_state": {"method": "r²SCAN", "program": "our DFT code", "energy_above_hull_meV_per_atom": 0, "magnetic_order_without_4f_moments": "none"}, "notes_on_the_results": {"notes": ["VASP then ran HSE06 on six of the defect's structures and on the perfect cell, with the atoms held. Those are the states that were stable in r²SCAN or might become so, and the hybrid hasn't tested any other charge. The valence-band top is the perfect cell's highest level, moved by r²SCAN's step from its k-point to the true top, and the gap of 3.3 eV is HSE06's by our DFT code. The 4f electrons of Er are held in the core, so any band edge, level or trapping that they would bring is left out.", "The study in r²SCAN has these doubts. The closed shell at a charge of +1 came out unstable beside a stable open one, from whose structure it wasn't started. So a lower form or spin of it may have been missed, and its energy and levels aren't settled. The hybrid ran only on its structures, so a level beside a charge of +1 isn't settled here either.", "As the Fermi level rises through the gap, the defect's charge seems to go from +2 to −1. (+2/−1) isn't settled, and came out 0.80 eV above the valence-band top and 2.45 eV below the conduction-band bottom. It takes more than one electron at once, but there the charge +1 lies 0.05 eV higher and 0 lies 0.00 eV higher, so near that a negative U isn't shown.", "Counting from the valence-band top, the study from r²SCAN's energies, in the same gap, has (+2/0) at 0.64 eV; (0/−1) at 0.86 eV. That study's energy at a charge of 0 isn't plain r²SCAN's, whose self-interaction tends to spread a carrier. The trapped hole's energy is taken from its orbital, as calculated in the same structure without that carrier. Not all of that study's levels are settled.", "At a charge of −1, it has 3 Er at 2.18 Å, where S had 3 Er at 2.72 Å and 3 Na at 2.90 Å (of which 3 Na are now 3.30 Å away), and lies 0.6 Å off the site. At a charge of +2, with one unpaired electron and 65% of the atoms' spin on one N, it has 1 S at 1.71 Å and 2 Er at 2.23 Å, where S had 3 Er at 2.72 Å and 3 Na at 2.90 Å (of which 3 Na are now 3.63 to 4.75 Å away and 1 Er is now 3.65 Å away), and lies 2.0 Å off the site.", "At a charge of +2, HSE06 leaves a force of 0.8 eV/Å, net of any in the perfect cell, on an atom, so that state might gain up to some tenths of an eV by relaxing. With self-interaction taken out, the study in r²SCAN traps a hole 0.86 eV from the valence-band top, at a charge of 0. Methods can differ by half an eV or more on such a carrier, even on one structure.", "At a charge of +2 it has moved so far that it is really an interstitial beside a vacancy. Only the nearest neighbours are listed, so longer bonds may be left out.", "HSE06 often makes so wide a gap too narrow, by a few tenths of an eV or, in the widest, by over 2 eV, so levels may lie further from one edge or both than is given, and one just inside the true gap may be missed.", "The remaining notes are on the crystal's structure and ground state.", "Learned potentials relaxed some other structures of this formula and put them higher, and DFT didn't calculate them, so one may still be lower."]}, "run_times": {"this_property": ["Our DFT code, r²SCAN single point (4 atoms, 108 k-points): 6 s on 4 vCPUs (Intel Xeon).", "Our DFT code, HSE06 single point with band energies (4 atoms, 108 k-points, bands at 1 k-point): 15 s on 16 vCPUs (Intel Xeon).", "Our DFT code, r²SCAN single point with band energies (4 atoms, 256 k-points, bands at 4 k-points): 7 s on 4 vCPUs (Intel Xeon).", "Our DFT code, r²SCAN DFPT Γ-point phonons, permittivity and Born charges with their ground state (4 atoms, 108 k-points, 256-point k-mesh for the field's response in a reduced basis, 400-point k-mesh for the sum of the electric susceptibility): 86 s on 4 vCPUs (AMD EPYC).", "pydefect, finite-size charge corrections, 32 runs: 2 to 4 s each on 4 vCPUs (AMD EPYC), summing to 80 s.", "Its runs, timed or not, include those on the perfect crystal, and the semilocal search for the defect's structures."]}}